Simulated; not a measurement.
{"formula": "Bi2S3", "space_group": "R-3m", "property": "one free layer's structure and bands, and the energy to peel it off the crystal", "method": {"name": "r²SCAN+rVV10, with HSE06 for the gap that is marked so", "program": "dft", "known_error": "In our tests its exfoliation energies lay within the wide scatter of measurements for three crystals and 35% under the one measurement for a fourth, the gaps of 11 monolayers were on average a fifth narrower than tunnelling spectra give on a substrate (which itself narrows them), and the ionisation energies of three dichalcogenides were within 0.15 eV of the usual values on a substrate, so that with the narrow gaps their affinities came out 0.4 to 0.6 eV too large, while wide-gap BN's ionisation energy was 1.5 eV too small. Those tests were all without HSE06."}, "notes": ["Here k is in the reciprocal vectors of the layer's cell.", "The layer's other figures leave out spin–orbit coupling.", "The shortest contact between the crystal's layers is S–S.", "The layer was relaxed with about 14 Å of vacuum between its images, keeping its symmetry, and wasn't tested for distortions or unstable vibrations. Its cell is converged to about 0.3% by its stress, with any steps made between relaxations in fixed cells.", "The space group and the ground state are the bulk crystal's, as are the sizes of the errors in the later notes, though their warnings about the method hold for the layer too.", "The remaining notes are on the crystal's structure and ground state.", "The ground state's two gaps alone don't show whether spin–orbit coupling has inverted the bands.", "Without spin–orbit coupling, the gap in r²SCAN+rVV10 of a compound of Pb, Bi or Po can be far wider than the real one, as it is in PbTe and Bi₂Te₃.", "With spin–orbit coupling a gap in r²SCAN+rVV10 is usually too narrow, unless the bands are inverted, so it needn't be nearer the real one than the gap without."], "caution": "Some of these results are doubtful; see the notes after them.", "values": {"exfoliation_energy_meV_per_Å2": 17.2, "exfoliation_energy_meV_per_atom": 48, "layer_band_gap_eV": 1.41, "layer_gap_is_direct": false, "layer_least_direct_gap_eV": 1.76, "layer_valence_top_at": "a point near k = (0.2, 0.07)", "layer_conduction_bottom_at": "Γ", "layer_band_gap_hse06_eV": 1.72, "layer_band_gap_with_spin_orbit_eV": 0.82, "layer_ionisation_energy_eV": 6.65, "layer_electron_affinity_eV": 5.24, "layer_magnetic_order": "none", "layer_thickness_between_outermost_nuclei_Å": 6.61, "layer_strain_when_freed_percent": -0.3, "layer_spacing_in_the_crystal_Å": 9.36, "shortest_contact_between_layers_Å": 3.62}, "structure": {"free_layer": {"layer_group_in_its_standard_setting": "p-3m1", "cell": {"a": 4.006, "b": 4.006, "gamma": 120.0}, "columns": ["element", "x", "y", "height_Å"], "atoms": [["Bi", 0.6667, 0.3333, -1.871], ["Bi", 0.3333, 0.6667, 1.871], ["S", 0.3333, 0.6667, -3.307], ["S", 0.0, 0.0, 0.0], ["S", 0.6667, 0.3333, 3.307]], "relaxed_in": "r²SCAN+rVV10"}, "bulk_crystal": {"cell": {"a": 4.017, "c": 28.092}, "sites": [["Bi", "6c", 0, 0, 0.3997], ["S", "3a", 0, 0, 0], ["S", "6c", 0, 0, 0.216]], "relaxed_in": "r²SCAN+rVV10", "starting_structure": "a guess, made by putting other elements into another crystal's structure, and relaxing or resizing it with learned potentials"}}, "ground_state": {"method": "r²SCAN+rVV10", "program": "dft", "energy_above_hull_meV_per_atom": 33, "magnetic_order": "none"}, "notes_on_the_results": {"notes": ["Where the edges lie is less sure than the gap, since other valleys may come close.", "In HSE06, by the DFT code, at the same positions and without spin–orbit coupling, the layer's gap is 1.72 eV, indirect by 0.33 eV. The crystal's gap in HSE06 is 1.28 eV.", "In the DFT code's r²SCAN+rVV10, the layer's gap is 0.82 eV with spin–orbit coupling and 1.41 eV without.", "The remaining notes are on the crystal's structure and ground state.", "The crystal lies 33 meV per atom above another structure of this formula, a measured one (COD 9003474) in space group Pnma."]}, "run_times": {"this_property": ["r²SCAN+rVV10 single point, 8 runs (5 atoms): from 4 s (64 k-points, cell with vacuum) to 10 s (256 k-points) on 4 vCPUs (AMD EPYC), summing to 55 s.", "r²SCAN+rVV10 relaxation in a fixed cell, 3 runs (5 atoms, 64 k-points, cell with vacuum): from 6 s (4 steps) to 8 s (5 steps) on 4 vCPUs (AMD EPYC), summing to 21 s.", "r²SCAN+rVV10 single point with band energies, 4 runs (5 atoms, 36 k-points, cell with vacuum): from 6 s (bands at 25 k-points) to 9 s (bands at 33 k-points) on 4 vCPUs (AMD EPYC), summing to 31 s.", "HSE06 single point with band energies, 2 runs (5 atoms): 12 s (121 k-points, bands at 4 k-points) and 16 s (98 k-points, bands at 3 k-points, cell with vacuum) on 16 vCPUs (AMD EPYC).", "r²SCAN+rVV10+SOC single point with band energies (5 atoms, 25 k-points, bands at 11 k-points, cell with vacuum): 16 s on 4 vCPUs (AMD EPYC).", "r²SCAN+rVV10+SOC single point with band energies (5 atoms, 25 k-points, with a search for the band edges over many further k-points, cell with vacuum): 8 s on 16 vCPUs (AMD EPYC).", "Together these used 18 vCPU-minutes."]}}